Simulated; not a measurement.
{"formula": "CaIrF6·2H2O", "space_group": "P2_1/c", "property": "band gap", "method": {"name": "HSE06, without phonons or spin–orbit coupling", "program": "The DFT code (and the DFT code for the ground state's spin–orbit coupling)", "known_error": "In our one test on a magnet of a 4d or 5d metal HSE06's gap was about 2 eV wider than the measured one, and in 44 magnetic insulators of 3d metals it missed by 0.7 eV on average."}, "notes": ["Spin–orbit coupling, which is left out, may change this gap.", "An atomic sphere holds only a third to three quarters of a 4d or 5d ion's spin.", "Coordinates of k are in the reciprocal axes of the conventional cell.", "The remaining notes are on the crystal's structure and ground state.", "The magnetic orders were compared without spin–orbit coupling, which is strong on Ir, and can change which is lowest.", "r²SCAN can choose the wrong magnetic order, or give one to a crystal that really has none."], "caution": "The crystal's structure or ground state is in some doubt; see the notes after the results.", "structure": {"cell": {"a": 5.871, "b": 9.421, "c": 11.571, "beta": 110.61}, "sites": [["Ca", "4e", 0.2191, 0.1783, 0.0496], ["Ir", "4e", 0.1355, 0.5395, 0.2322], ["O", "4e", 0.1997, 0.5812, 0.584], ["O", "4e", 0.4613, 0.7054, 0.0097], ["H", "4e", 0.2267, 0.5946, 0.6716], ["H", "4e", 0.3115, 0.6464, 0.5651], ["H", "4e", 0.3465, 0.65, 0.9426], ["H", "4e", 0.5115, 0.6445, 0.0816], ["F", "4e", 0.0011, 0.6707, 0.3193], ["F", "4e", 0.0024, 0.6475, 0.0835], ["F", "4e", 0.1826, 0.5585, 0.8132], ["F", "4e", 0.2715, 0.0663, 0.8833], ["F", "4e", 0.2758, 0.0943, 0.6518], ["F", "4e", 0.4469, 0.6462, 0.2757]], "relaxed_in": "r²SCAN", "starting_structure": "a measured one from the Crystallography Open Database"}, "values": {"band_gap_eV": 2.21, "gap_type": "direct", "valence_top_at": "zone-boundary point k = (0.5, 0, 0)", "conduction_bottom_at": "zone-boundary point k = (0.5, 0, 0)", "least_direct_gap_eV": 2.21, "band_gap_with_spin_orbit_eV": null, "sizes_of_the_largest_moments_within_atomic_spheres_μB": {"Ir": 0.53}}, "ground_state": {"method": "r²SCAN", "program": "The DFT code, and the DFT code for spin–orbit coupling, in r²SCAN's locally collinear form", "energy_above_hull_meV_per_atom": 95, "band_gap_eV": 0.6, "band_gap_with_spin_orbit_eV": 0.8, "magnetic_order": "antiferromagnetic", "kind_of_order_is_decided_in_this_method": false}, "notes_on_the_results": {"notes": ["HSE06 with spin–orbit coupling isn't set up here for magnets. The change that the coupling makes in r²SCAN would leave a gap of 2.41 eV, but what it does to this partly filled shell there needn't hold in HSE06.", "The remaining notes are on the crystal's structure and ground state.", "The magnetic order is undecided, since the lowest states are too close to rank with confidence.", "Spin–orbit coupling takes the ground state's largest spin moment from 0.51 to 0.08 μB.", "The two runs' gaps are 0.83 eV with the coupling and 0.63 eV without it, and the gap that is given adds that change to the ground state's own. With the coupling, single spins ended up to 87° from their starting order and axis, so its changes include that.", "With spin–orbit coupling, Ir's spin density can point many ways within each atom, and r²SCAN has no unique form for that. The run with it takes the locally collinear form, which follows the spin's direction at each point. The gap and Ir's spin can depend strongly on that choice, and on the code. The projected form, which is the DFT code's default and takes only the spin along one axis, tends to give narrower gaps, and the multicollinear form wider ones. None is known to be the most accurate."]}, "run_times": {"this_property": ["HSE06 single point with band energies (56 atoms, 16 k-points, bands at 5 k-points, spin-polarised): 1.7 min on 32 vCPUs (AMD EPYC)."]}}